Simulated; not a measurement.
{"film": "organosilicate glass (SiCOH) with CH₂ as a quarter of its bridges", "guest": "Ir", "charge": "0", "method": "Plane-wave PAW DFT in our DFT code, at Γ, in fixed periodic cells with one added atom of the guest. Many starts were proposed by a learned potential, and r²SCAN found every structure here, with a cutoff of 330 eV, coarse grids and a held total spin. Energies are single points at those structures, with a free spin and the program's search for lower electronic states, in r²SCAN, r²SCAN+rVV10 and PBEsol at 570 eV, and in HSE06 and DD-PBE0 at 510 eV. (The cutoffs are smooth, and the program's warnings quote their upper ends, 10% higher.) Another method may prefer another site, spin or path than r²SCAN's. DD-PBE0 is PBE0 with 1/ε∞ of exact exchange, here 0.44. A full shell with a wide gap was tested for a magnetic state only in r²SCAN. There is no spin–orbit coupling, and no thermal or zero-point term. A cell's highest filled and lowest empty Kohn–Sham levels are given where they lie at the guest, shifted for its images, which can put them outside the gap.", "cells": "The film is modelled by 5 periodic cells, with no surface, which were chosen from 12 for a low energy and a wide gap. Each was built from chosen groups, with no dangling bond, by Wooten, Winer and Weaire's bond switching on our own rough springs, at a chosen 1.75 g/cm³, so its chemistry is assumed, and a deposited film has more defects. The learned potential PET-MAD-S 1.6 then relaxed each, with or without a brief anneal, and kept whichever of 50 or more local disturbances lowered it, and r²SCAN+rVV10 relaxed it to zero stress. This record uses 3 of them.", "check_against_measurements": "This film and charge haven't been checked. In the method's main check, which it missed, singly charged ions' barriers in SiO₂ and As₂Se₃ were about a quarter too low. Six looser comparisons were from 56% too low to 31% too high, and four disputed or doubtful measurements were missed by factors of 2 to 9.", "known_errors": "Cells' barriers scatter by a median 21% of their mean. A missed chain leaves a barrier too high, and a missed site too low. Searched twice as hard from another seed, 11 barriers under 2.8 eV moved by a mean of 7% (37% at worst). Higher ones are usually too high: 11 moved by a mean of 12% (39% at worst), mostly downwards. The RPA, at r²SCAN's structures, differed from 113 full shells' barriers by a mean of 4%, and VASP's r²SCAN from 14 barriers by 1%. In cells four times as large, 9 barriers at charge +1 moved by a mean of 1.4%, and 3 other saddles weren't found again. Real films have rarer and deeper traps, and other defects, than a few small cells do.", "film_alone": {"atoms_in_a_cell": {"Si": 32, "C": 16, "O": 48, "H": 32}, "density_g_per_cm3": 1.85, "r²SCAN_permittivity_at_Γ_as_a_median_of_three_cells": {"static": 3.51, "optical": 2.25}, "gap_at_Γ_eV": {"r²SCAN": 5.6, "r²SCAN+rVV10": 5.43, "PBEsol": 5.04, "HSE06": 6.34, "DD-PBE0": 8.67}}, "definitions": "A cell's barrier is the highest top on the lowest chain of hops found that takes the guest from its lowest site to a site at least 10 Å away, and counts from the lowest site. The search, in r²SCAN, pulled the guest from the low sites in many directions, ran elastic bands between some of them, converged the saddles that mattered, and relaxed to both sides of each. The other methods were run only at the first site and r²SCAN's one or two highest tops, so they can miss their own highest. It's that atom's own barrier, with no field and no other defect. The charge is the whole cell's, and the barrier has no correction for its images. The film's strain energy is that of its atoms as they stand, with the guest taken away, over the untouched film. Its lasting change compares the last site with the first, each emptied and relaxed. Two of the film's atoms count as bonded up to 0.33 Å over their covalent radii's sum, unless both are Si, Ge, B or P and they share two or more N, O or C neighbours. A bond is listed as broken or made only if their distance also changes by over 0.5 Å, and a metal's contacts with metals, Si or Ge aren't listed.", "this_charge's_mean_energy_over_the_stablest_at_mid-gap_eV": {"r²SCAN": 0.0, "HSE06": 0.0}, "mean_barrier_eV": {"r²SCAN": 3.31, "r²SCAN+rVV10": 3.3, "PBEsol": 3.32, "HSE06": 3.23, "DD-PBE0": 3.1}, "methods_spread_percent_of_r²SCAN's": 7, "methods_agree_on_the_cells'_order": true, "rates": {"about": "log₁₀ of the rate a second of such a move, from each method's mean barrier, with an assumed prefactor of 10¹³ a second, no field, and the film and the charge unchanged. An error of 0.2 eV is 1.5 powers of ten at 400 °C.", "100 °C": {"r²SCAN": -31.7, "r²SCAN+rVV10": -31.6, "PBEsol": -31.8, "HSE06": -30.6, "DD-PBE0": -28.9, "r²SCAN's_slowest_and_fastest_cells": [-48.5, -16.1]}, "400 °C": {"r²SCAN": -11.8, "r²SCAN+rVV10": -11.7, "PBEsol": -11.9, "HSE06": -11.2, "DD-PBE0": -10.2, "r²SCAN's_slowest_and_fastest_cells": [-21.1, -3.1]}}, "by_cell": {"cell 1": {"search": "10 paths that a learned potential proposed, 660 pulls (247 of them drawing together atoms of the film that had lost a bond) and 19 bands met 237 sites and 66 converged saddles, in 27,195 force calls, of which the last 14,077 gained little or nothing.", "barrier_eV": {"r²SCAN": 4.55, "r²SCAN+rVV10": 4.51, "PBEsol": 4.69, "HSE06": 4.77, "DD-PBE0": 4.78}, "r²SCAN": {"lowest_site": {"film's_bonds_changed": {"broken": {"Si–C": 2, "C–H": 1}, "made": {"C–C": 1, "C–H": 1}}, "neighbours_Å": "Si 2.23, Si 2.24, O 2.51", "guest's_Bader_charge_e": -1.19, "cell's_moment_μB": 1.0, "guest's_Hirshfeld_moment_μB": 0.9, "highest_filled_level": {"over_the_film's_valence_edge_eV": 1.16, "share_on_the_guest": 0.84}, "lowest_empty_level": {"over_the_film's_valence_edge_eV": 3.22, "share_on_the_guest": 0.79}, "film's_strain_energy_eV": 3.78, "atoms_within_3.6_Å_of_the_guest_xyz": "Si 1.04 1.96 0.27; Si -0.60 0.47 -2.11; O -1.62 0.59 1.82; O 0.85 0.26 2.71; O 0.22 2.69 1.51; H 0.45 -2.94 -0.92; O -0.14 -2.48 1.95; O -1.24 -0.89 -2.80; O -1.82 1.59 -2.17; Si -0.68 0.50 3.20; C 2.71 1.62 1.05; O 0.56 1.01 -3.15; O 1.12 3.15 -0.88; H 3.33 0.97 0.43"}, "highest_top": {"distance_from_the_lowest_site_Å": 0.2, "film's_bonds_changed_since_then": {"broken": {"C–C": 1, "C–H": 1}, "made": {"C–H": 1}}, "neighbours_Å": "Si 2.23, Si 2.24, O 2.33", "guest's_Bader_charge_e": -1.19, "cell's_moment_μB": 1.0, "guest's_Hirshfeld_moment_μB": 0.87, "highest_filled_level": {"over_the_film's_valence_edge_eV": 1.24, "share_on_the_guest": 0.84}, "lowest_empty_level": {"over_the_film's_valence_edge_eV": 3.34, "share_on_the_guest": 0.76}, "film's_strain_energy_eV": 8.39, "atoms_within_3.6_Å_of_the_guest_xyz": "Si 1.13 1.90 0.24; Si -0.51 0.45 -2.13; O -1.43 0.54 1.75; O 1.01 0.20 2.73; O 0.36 2.65 1.51; O 0.04 -2.49 1.91; O -1.14 -0.90 -2.84; H 0.59 -3.01 -0.95; O -1.71 1.58 -2.25; Si -0.53 0.45 3.17; C 2.82 1.57 0.98; O 0.67 0.98 -3.17; O 1.20 3.09 -0.92; H 3.42 0.91 0.36"}, "hops": [{"top_eV": 4.55, "top_is": "the highest point of a pull or a band, as no saddle converged", "neighbours_at_the_top_Å": "Si 2.23, Si 2.24, O 2.33", "next_site_eV": 0.1, "neighbours_there_Å": "C 1.91, Si 2.24, Si 2.25, O 2.45", "guest_moves_Å": 0.2, "film's_largest_move_Å": 4.4}, {"top_eV": 3.52, "neighbours_at_the_top_Å": "O 2.25, O 2.37, Si 2.37, O 2.63, C 2.71", "next_site_eV": 2.94, "neighbours_there_Å": "O 2.20, O 2.23, Si 2.63, O 2.63", "guest_moves_Å": 3.3, "film's_largest_move_Å": 2.8}, {"top_eV": 3.38, "top_is": "the highest point of a pull or a band, as no saddle converged", "neighbours_at_the_top_Å": "O 2.25", "next_site_eV": 0.74, "neighbours_there_Å": "C 1.99, Si 2.23, O 2.30", "guest_moves_Å": 5.4, "film's_largest_move_Å": 2.0, "lesser_sites_passed": 2}, {"top_eV": 2.18, "neighbours_at_the_top_Å": "H 1.64, C 1.93, H 2.12, Si 2.32", "next_site_eV": 0.95, "neighbours_there_Å": "H 1.53, C 1.90, Si 2.25, O 2.39", "guest_moves_Å": 0.1, "film's_largest_move_Å": 2.8}, {"top_eV": 1.36, "neighbours_at_the_top_Å": "H 1.53, C 1.91, H 2.10, Si 2.39", "next_site_eV": 0.84, "neighbours_there_Å": "H 1.53, H 1.55, C 2.01, C 2.12", "guest_moves_Å": 2.2, "film's_largest_move_Å": 3.7, "lesser_sites_passed": 1}, {"top_eV": 1.71, "neighbours_at_the_top_Å": "H 1.57, H 1.61, C 2.05, O 2.25", "next_site_eV": 1.0, "neighbours_there_Å": "H 1.53, H 1.81, C 2.04", "guest_moves_Å": 1.9, "film's_largest_move_Å": 2.0, "lesser_sites_passed": 1}], "film's_bonds_changed_at_the_end": {"broken": {"C–H": 2, "C–C": 1}, "made": {"Si–C": 2, "C–H": 1}}, "lasting_change_in_the_film_eV": -2.37}}, "cell 2": {"search": "7 paths that a learned potential proposed, 399 pulls (123 of them drawing together atoms of the film that had lost a bond) and 8 bands met 238 sites and 41 converged saddles, in 18,991 force calls, of which the last 7,468 gained little or nothing.", "barrier_eV": {"r²SCAN": 3.24, "r²SCAN+rVV10": 3.21, "PBEsol": 3.04, "HSE06": 2.95, "DD-PBE0": 2.55}, "r²SCAN": {"lowest_site": {"film's_bonds_changed": {"broken": {"Si–C": 2, "C–H": 1}, "made": {"C–H": 1}}, "neighbours_Å": "C 2.01, C 2.18, Si 2.29, Si 2.35", "guest's_Bader_charge_e": -0.81, "cell's_moment_μB": 1.0, "guest's_Hirshfeld_moment_μB": 0.49, "highest_filled_level": {"over_the_film's_valence_edge_eV": 1.32, "share_on_the_guest": 0.38}, "lowest_empty_level": {"over_the_film's_valence_edge_eV": 2.29, "share_on_the_guest": 0.43}, "film's_strain_energy_eV": 7.96, "atoms_within_3.6_Å_of_the_guest_xyz": "C -1.55 0.03 -1.27; C 1.28 -1.73 0.33; Si -1.21 0.69 1.82; Si 0.63 2.15 -0.71; H -2.14 -0.86 -1.05; H -1.16 0.00 -2.30; H 2.28 -1.26 0.31; H -2.21 0.90 -1.16; O -0.19 0.74 3.11; O -2.34 -0.45 2.15; Si 1.00 -2.32 2.09; O 1.80 2.73 0.32; C 1.46 1.78 -2.35; H 0.76 1.23 -2.98; H 2.33 1.13 -2.20; O -2.02 2.12 1.89; O -0.56 -2.35 2.52; Si 1.32 -3.18 -0.90"}, "highest_top": {"distance_from_the_lowest_site_Å": 5.4, "film's_bonds_changed_since_then": {"broken": {"C–H": 1}, "made": {"Si–C": 2, "C–H": 1}}, "neighbours_Å": "O 2.07, O 2.23, Si 2.28, C 2.33", "guest's_Bader_charge_e": -0.17, "cell's_moment_μB": 1.0, "guest's_Hirshfeld_moment_μB": 0.79, "highest_filled_level": {"over_the_film's_valence_edge_eV": 2.51, "share_on_the_guest": 0.8}, "lowest_empty_level": {"over_the_film's_valence_edge_eV": 4.3, "share_on_the_guest": 0.66}, "film's_strain_energy_eV": 1.38, "atoms_within_3.6_Å_of_the_guest_xyz": "O 0.63 1.56 1.20; O -0.19 -0.83 -2.06; Si -1.71 -0.48 -1.43; C -1.81 -1.42 0.35; H 2.36 -0.18 -1.14; H -2.27 -0.92 1.19; Si 0.96 -1.99 -1.85; Si -0.56 -2.77 0.78; Si 0.41 2.94 0.25; C 2.52 -1.27 -1.17; H 2.64 -1.57 -0.12; O -2.30 0.98 -1.83; O 0.57 -2.48 1.96; Si 0.95 1.27 2.79; O 0.29 -0.13 3.22; O -1.11 3.02 -0.33; H 2.38 2.05 -0.83; H -2.61 -2.06 -0.06; C 0.27 -3.37 -0.80; C 1.70 2.87 -1.09; Si -1.84 2.56 -1.75"}, "hops": [{"top_eV": 1.68, "neighbours_at_the_top_Å": "H 1.64, C 1.98, Si 2.36", "next_site_eV": 0.5, "neighbours_there_Å": "C 1.87, H 2.16, Si 2.27, Si 2.27", "guest_moves_Å": 0.5, "film's_largest_move_Å": 3.6, "lesser_sites_passed": 2}, {"top_eV": 2.0, "neighbours_at_the_top_Å": "C 1.84, Si 2.28, Si 2.32", "next_site_eV": 0.77, "neighbours_there_Å": "C 1.85, Si 2.25, Si 2.27", "guest_moves_Å": 1.4, "film's_largest_move_Å": 2.6}, {"top_eV": 2.53, "neighbours_at_the_top_Å": "H 1.81, O 2.14, Si 2.30", "next_site_eV": 0.86, "neighbours_there_Å": "C 1.93, Si 2.22, O 2.27", "guest_moves_Å": 4.2, "film's_largest_move_Å": 2.3, "lesser_sites_passed": 9}, {"top_eV": 3.24, "neighbours_at_the_top_Å": "O 2.07, O 2.23, Si 2.28, C 2.33", "next_site_eV": 0.58, "neighbours_there_Å": "C 1.99, Si 2.23, O 2.31", "guest_moves_Å": 3.6, "film's_largest_move_Å": 2.0, "lesser_sites_passed": 1}, {"top_eV": 2.11, "neighbours_at_the_top_Å": "C 2.08, Si 2.20, Si 2.36, O 2.37, C 2.42", "next_site_eV": 0.33, "neighbours_there_Å": "C 1.87, Si 2.26, Si 2.29, O 2.59", "guest_moves_Å": 2.7, "film's_largest_move_Å": 2.8, "lesser_sites_passed": 1}, {"top_eV": 2.25, "neighbours_at_the_top_Å": "C 2.02, Si 2.19, O 2.49, C 2.71", "next_site_eV": 1.75, "neighbours_there_Å": "C 1.97, Si 2.18, O 2.24", "guest_moves_Å": 4.2, "film's_largest_move_Å": 1.9, "lesser_sites_passed": 8}], "film's_bonds_changed_at_the_end": {"broken": {"Si–C": 1, "C–H": 1}, "made": {"Si–C": 2, "C–H": 1}}, "lasting_change_in_the_film_eV": -3.96}}, "cell 3": {"search": "10 paths that a learned potential proposed, 273 pulls (68 of them drawing together atoms of the film that had lost a bond) and 15 bands met 175 sites and 48 converged saddles, in 14,069 force calls, of which the last 3,707 gained little or nothing.", "barrier_eV": {"r²SCAN": 2.15, "r²SCAN+rVV10": 2.16, "PBEsol": 2.23, "HSE06": 1.98, "DD-PBE0": 1.97}, "r²SCAN": {"lowest_site": {"film's_bonds_changed": {"broken": {"Si–C": 2}}, "neighbours_Å": "C 1.88, Si 2.26, Si 2.28, O 2.35", "guest's_Bader_charge_e": -0.97, "cell's_moment_μB": 1.0, "guest's_Hirshfeld_moment_μB": 0.33, "highest_filled_level": {"over_the_film's_valence_edge_eV": 2.64, "share_on_the_guest": 0.37}, "lowest_empty_level": {"over_the_film's_valence_edge_eV": 4.03, "share_on_the_guest": 0.34}, "film's_strain_energy_eV": 7.43, "atoms_within_3.6_Å_of_the_guest_xyz": "C -0.38 1.84 -0.04; Si -1.55 -0.55 1.55; Si 1.75 0.06 1.46; O 0.66 -2.15 -0.66; H -1.36 2.18 -0.39; H 0.31 2.63 0.25; H -0.87 -0.66 -2.61; O 2.58 1.35 0.81; O -1.97 -2.15 1.35; Si 1.46 -2.86 0.63; C 2.67 -1.55 1.08; O -1.09 -0.46 3.14; H -3.16 1.03 0.50; C -3.17 0.41 1.40; Si 0.27 -2.77 -2.16; H 3.26 -1.42 0.17; C -0.88 -1.66 -3.06"}, "highest_top": {"distance_from_the_lowest_site_Å": 3.6, "film's_bonds_changed_since_then": {"made": {"Si–C": 2}}, "neighbours_Å": "H 1.92, H 2.02, O 2.17", "guest's_Bader_charge_e": 0.01, "cell's_moment_μB": 1.0, "guest's_Hirshfeld_moment_μB": 0.99, "highest_filled_level": {"over_the_film's_valence_edge_eV": 2.44, "share_on_the_guest": 0.71}, "lowest_empty_level": {"over_the_film's_valence_edge_eV": 3.51, "share_on_the_guest": 0.84}, "film's_strain_energy_eV": 0.3, "atoms_within_3.6_Å_of_the_guest_xyz": "H -0.48 -0.09 1.85; H 0.51 1.39 1.37; O -0.15 -0.71 -2.04; C 0.38 0.61 2.17; H -2.25 1.02 1.38; H 0.65 -2.77 0.19; H -0.49 2.29 -1.68; Si 1.96 -0.35 2.41; Si 0.81 -2.10 -2.19; Si -1.15 0.28 -2.92; H 2.64 -0.52 -1.80; O 1.65 -1.94 2.08; C 0.43 -3.24 -0.77; C -0.73 2.08 -2.72; H 3.45 0.22 0.53"}, "hops": [{"top_eV": 2.1, "neighbours_at_the_top_Å": "H 1.60, C 2.01, Si 2.21", "next_site_eV": 1.12, "neighbours_there_Å": "H 1.53, C 1.98, O 2.47", "guest_moves_Å": 3.4, "film's_largest_move_Å": 2.4, "lesser_sites_passed": 5}, {"top_eV": 2.15, "neighbours_at_the_top_Å": "H 1.92, H 2.02, O 2.17", "next_site_eV": 0.58, "neighbours_there_Å": "H 1.56, C 2.00, C 2.10, Si 2.25", "guest_moves_Å": 2.0, "film's_largest_move_Å": 2.9, "lesser_sites_passed": 3}, {"top_eV": 1.94, "neighbours_at_the_top_Å": "H 1.62, Si 2.26, O 2.32", "next_site_eV": 0.79, "neighbours_there_Å": "C 1.98, Si 2.23, O 2.57", "guest_moves_Å": 2.2, "film's_largest_move_Å": 2.3, "lesser_sites_passed": 2}, {"top_eV": 2.06, "neighbours_at_the_top_Å": "C 1.92, Si 2.21, Si 2.28, C 2.29, Si 2.62", "next_site_eV": 0.82, "neighbours_there_Å": "C 1.86, Si 2.25, Si 2.29", "guest_moves_Å": 4.0, "film's_largest_move_Å": 3.4, "lesser_sites_passed": 2}, {"top_eV": 1.7, "neighbours_at_the_top_Å": "C 1.85, Si 2.30, Si 2.38", "next_site_eV": 0.46, "neighbours_there_Å": "C 1.85, Si 2.27, Si 2.32", "guest_moves_Å": 1.6, "film's_largest_move_Å": 2.3}, {"top_eV": 2.02, "neighbours_at_the_top_Å": "C 2.09, H 2.15, C 2.21, Si 2.26, Si 2.39", "next_site_eV": 1.81, "neighbours_there_Å": "C 2.06, C 2.16, Si 2.31, Si 2.33", "guest_moves_Å": 1.8, "film's_largest_move_Å": 2.0, "lesser_sites_passed": 1}], "film's_bonds_changed_at_the_end": {"broken": {"Si–C": 2}, "made": {"Si–Si": 1, "Si–C": 2}}, "lasting_change_in_the_film_eV": 0.0}}}, "doubts": ["Some of these results are doubtful; see the notes after them."], "notes_on_the_results": {"doubts": ["The highest top in cell 1 is the highest point of a pull or a band, as no saddle converged, so it's rough.", "In the single step over the highest top in cell 1, one of the film's atoms moves 4.4 Å, and the guest only 0.2 Å. That may be what frees the guest, or a lower chain may avoid it.", "In the single step over the highest top in cell 3, one of the film's atoms moves 1.6 Å, and the guest only 0.3 Å. That may be what frees the guest, or a lower chain may avoid it."]}, "run_times": ["further relaxations at one charge, in r²SCAN at the searches' cutoff, in our DFT code, 3 runs (129 atoms): 1,675 to 2,712 s each on 16 vCPUs (AMD EPYC, Intel Xeon).", "a stretch of the search for hops, in r²SCAN at the searches' cutoff, in our DFT code, 3 runs (129 atoms): 8,102 to 9,482 s each on 16 vCPUs (Intel Xeon).", "a stretch of the search for hops, in r²SCAN at the searches' cutoff, in our DFT code, 8 runs (129 atoms): 554 to 3,797 s each on one H100.", "searches for saddles and their ends with a learned potential, and not DFT, 6 runs (129 atoms): 615 to 883 s each on one shared H100.", "saddles from proposed paths, in r²SCAN at the searches' cutoff, in our DFT code, 3 runs (129 atoms): 404 to 690 s each on one H100.", "single points in r²SCAN, with the search for lower states, in our DFT code, 11 runs (128 to 129 atoms): 42 to 934 s each on 8 vCPUs (AMD EPYC, AMD EPYC 9755, Intel Xeon, Intel Xeon 6975P-C).", "single points in r²SCAN, then r²SCAN+rVV10, then PBEsol, with the search for lower states, in our DFT code, 7 runs (129 atoms): 190 to 632 s each on 8 vCPUs (AMD EPYC, AMD EPYC 9755, Intel Xeon).", "single points in HSE06, then DD-PBE0, with the search for lower states, in our DFT code, 7 runs (129 atoms): 28 to 55 s each on one H100.", "relaxations of the film with the guest taken out, in r²SCAN at the searches' cutoff, in our DFT code, 3 runs (128 atoms): 214 to 877 s each on 4 vCPUs (AMD EPYC, AMD EPYC 9755, Intel Xeon).", "bands that could complete a lower chain, in r²SCAN at the searches' cutoff, in our DFT code, 2 runs (129 atoms): 145 to 193 s each on one H100."]}